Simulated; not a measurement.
{"formula": "Li2IrO3", "space_group": "C2/m", "property": "the electronic and static permittivities, Born charges and optical vibrations at Γ", "method": {"name": "the dielectric response, starting from the crystal as relaxed in HSEsol", "program": "Our DFT code for the ground state", "in_general": "Perturbation theory gives the electronic permittivity and, except in most magnets, the Born charges. Where it can't take the ground state's functional, another stands in. Harmonic vibrations give the ions' part. Against measurements, r²SCAN's electronic permittivity was typically 5% off (HSE06's 2%), at worst 31% high or 66% low, and the top frequency 3%. Across 120 crystals, r²SCAN's static permittivity was typically 4% off below 20, and 21% above. Our DFT code gives the electrons' response and force constants. A repeat uses VASP. Our own scripts take slopes where runs give only forces or Berry phases, impose symmetry and sum rules, find the modes, and apply Gonze and Lee's formulas."}, "values": {"electronic_permittivity": null, "static_permittivity": null, "refractive_index": null, "birefringence": null, "lowest_optical_vibration_at_Γ_in_cm⁻¹": null, "highest_vibration_at_Γ_without_the_longitudinal_shift_in_cm⁻¹": null, "highest_vibration_at_Γ_with_the_longitudinal_shift_in_cm⁻¹": null}, "structure": {"cell": {"a": 5.042, "b": 8.771, "c": 5.055, "beta": 109.21}, "sites": [["Li", "2a", 0, 0, 0], ["Li", "2d", 0, 0.5, 0.5], ["Li", "4g", 0, 0.3431, 0], ["Ir", "4h", 0, 0.1692, 0.5], ["O", "4i", 0.2333, 0, 0.7322], ["O", "8j", 0.2516, 0.1718, 0.2651]], "relaxed_in": "HSEsol", "starting_structure": "a calculated one from the Open Quantum Materials Database"}, "notes_on_the_results": {"notes": ["Permittivity: no result. Its electrons found their state only from a start with a U, so the response's own runs could settle in another."]}}